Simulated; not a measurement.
{"formula": "La2IrAg", "space_group": "Pnma", "property": "relaxed structure and formation energy", "method": {"name": "r²SCAN", "program": "our DFT code", "known_error": "On alloys and other crystals with few anions or none in our tests, it missed measured formation enthalpies by 0.05 eV per atom and volumes by 1.5% on average. Its competing phases and elements may have used any of our builds. Put on one zero, their energies agreed within 0.13 meV per atom in nine of ten, but about one magnetic run in fifty ended in another state."}, "notes": ["A learned potential took the relaxation's first steps, and DFT finished it. No distortion of lower symmetry was looked for, except any that an order of spins or orbitals brings, so the crystal may be unstable against one.", "The values with spin–orbit coupling rest on a further run, with no atom moved. All the others leave it out. In our tests on six compounds, our DFT code and VASP differed by 0.01 eV per atom on average in the coupling's effect on the formation energy.", "The hull is built from a list of measured and predicted phases of these elements, in the same method. Most of those were relaxed by a learned potential and then loosely by DFT, which in a few left the potential's cell as it was.", "In our tests the cohesive energies of 22 transition metals missed by 0.4 eV per atom on average, and a compound carries its elements' errors in proportion.", "The states at the Fermi level are averaged over about 0.1 eV.", "The formation energy is relative to double hcp La, fcc Ir and fcc Ag."], "values": {"formation_energy_eV_per_atom": -0.565, "energy_above_hull_meV_per_atom": 48, "cohesive_energy_eV_per_atom": 5.03, "band_gap_eV": 0.0, "states_at_fermi_level_per_eV_per_atom": 0.76, "unenhanced_sommerfeld_coefficient_mJ_per_K2_per_mol_of_atoms": 1.79, "density_g_per_cm3": 8.85, "volume_Å3_per_atom": 27.12, "magnetic_order": "none", "formation_energy_with_spin_orbit_eV_per_atom": -0.546, "band_gap_with_spin_orbit_eV": 0.0, "states_at_fermi_level_with_spin_orbit_per_eV_per_atom": 0.77, "dimensions_of_bonding": 3, "is_polar": false, "nearest_neighbours_Å": {"La–Ir": 2.92, "Ir–Ag": 3.05}, "neighbours": {"La": "3 Ir (1 at 2.92, 1 at 2.93 and 1 at 2.95 Å), 4 Ag at 3.32 to 3.40 Å and 7 La at 3.71 to 3.95 Å", "Ir": "6 La (2 at 2.92, 2 at 2.93 and 2 at 2.95 Å) and 2 Ag at 3.05 and 3.09 Å", "Ag": "2 Ir at 3.05 and 3.09 Å, 8 La at 3.32 to 3.40 Å and 2 Ag at 3.76 Å"}, "lowest_mixture_of_other_formulas": [{"formula": "La4Ir2Ag", "space_group": "Pnma", "share_of_atoms": 0.736, "formation_energy_eV_per_atom": -0.65, "structure_is_by_analogy": true}, {"formula": "La14Ag51", "space_group": "P-6", "share_of_atoms": 0.185, "formation_energy_eV_per_atom": -0.253, "structure_is_from": "the Materials Project"}, {"formula": "LaIr", "space_group": "P6_3/mmc", "share_of_atoms": 0.08, "formation_energy_eV_per_atom": -0.8, "structure_is_from": "Alexandria"}], "energy_above_that_mixture_meV_per_atom": 24}, "structure": {"cell": {"a": 7.602, "b": 7.524, "c": 7.586}, "sites": [["La", "8d", 0.1769, 0.0034, 0.1801], ["Ir", "4c", 0.3897, 0.25, 0.3945], ["Ag", "4c", 0.5012, 0.25, 0.0033]], "relaxed_in": "r²SCAN", "before_relaxation": {"source": "a calculated one from the Open Quantum Materials Database", "space_group": "Pnma", "cell": {"a": 7.612, "b": 7.568, "c": 7.555}, "sites": [["La", "8d", 0.1776, 0.0035, 0.1806], ["Ir", "4c", 0.3915, 0.25, 0.3945], ["Ag", "4c", 0.5, 0.25, 0]]}}, "notes_on_the_results": {"notes": ["The crystal lies 48 meV per atom above another structure of this formula, one built by analogy with a form of La₂CoAg, in space group P2_1/m. That structure has a formation energy of −0.613 eV per atom and 26.9 Å³ per atom, and is listed with 8 atoms in its primitive cell. On its own mesh of k-points, that structure's gap is zero in r²SCAN.", "The relaxed crystal is itself among the listed phases, one from OQMD.", "No lower state came from starting with parallel or opposed spins."]}, "run_times": {"relaxation_and_ground_state": ["The learned potential PET-MAD, first guess at the structure, which DFT may not use (16 atoms): 13 s on 4 vCPUs (AMD EPYC).", "Our DFT code, r²SCAN single point, 2 runs (16 atoms): 33 s (96 k-points, light settings) and 49 s (3×3×3 k-mesh, spin-polarised) on 4 vCPUs (Intel Xeon).", "Our DFT code, r²SCAN single point, 10 runs (16 atoms): from 20 s (96 k-points, spin-polarised, light settings) to 38 s (200 k-points) on 16 vCPUs (Intel Xeon), summing to 5.0 min.", "Our DFT code, r²SCAN relaxation (16 atoms, 96 k-points, 5 steps): 52 s on 16 vCPUs (Intel Xeon).", "Our DFT code, r²SCAN single point with band energies (16 atoms, 108 k-points, bands at 91 k-points): 47 s on 16 vCPUs (Intel Xeon).", "Our DFT code, r²SCAN single point with density of states (16 atoms, 54 k-points, 432-point k-mesh for the density of states): 27 s on 16 vCPUs (Intel Xeon).", "Our DFT code, r²SCAN+SOC single point with density of states (16 atoms, 54 k-points, 432-point k-mesh for the density of states): 2.2 min on 16 vCPUs (Intel Xeon).", "Together these used 2.6 vCPU-hours."]}}